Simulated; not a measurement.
{"formula": "Cu2InBS4", "space_group": "I-4", "property": "vacancy", "of": {"defect": "B vacancy", "ends_as": "Cu on B's site beside a vacancy of Cu", "charge": 0}, "method": {"name": "r²SCAN supercell, relaxed in a fixed cell", "program": "dft", "known_error": "In 25 pure metals the vacancy's energy was 0.3 eV from the measured one on average and up to 1.1 eV off, and five vacancies other than O's in compounds with a gap were 0.2 to 1.1 eV too low; no alloy or metallic compound was checked, and of magnetic compounds only two oxides, whose O vacancies were 0.3 and 0.9 eV too high."}, "notes": ["It is in a supercell of 64 atoms that repeats every 10.4 Å.", "In the compound the chemical potential of B is at most its element's, and wherever it is lower, the vacancy costs less by as much.", "Only the neutral defect was calculated, though in a crystal with a gap a charged one may cost less.", "The remaining notes are on the crystal's structure and ground state.", "r²SCAN puts Cu's and Ag's filled d levels too high, so such a compound's gap is typically 0.6 to 1.1 eV too narrow, and can close."], "values": {"formation_energy_with_its_atom_put_in_its_element_eV": 1.49, "the_same_with_no_atom_moved_eV": 2.83, "element_as": "α-rhombohedral B (space group R-3m)", "change_of_net_moment_muB": null}, "structure": {"cell": {"a": 5.22, "c": 10.256}, "sites": [["Cu", "2a", 0, 0, 0], ["Cu", "2c", 0, 0.5, 0.25], ["In", "2b", 0, 0, 0.5], ["B", "2d", 0, 0.5, 0.75], ["S", "8g", 0.2027, 0.2654, 0.8564]], "relaxed_in": "r²SCAN", "starting_structure": "a calculated one, made by putting other elements into a structure from the Materials Project or the Crystallography Open Database and relaxing it with the learned potential PET-OMat"}, "ground_state": {"method": "r²SCAN", "program": "dft", "energy_above_hull_meV_per_atom": 27, "magnetic_order": "none"}, "notes_on_the_results": {"notes": ["Relaxing moves the nearest atoms: 4 S by 0.29 Å outwards on average. One Cu atom moves into the empty site and leaves its own, so the defect is an antisite beside a vacancy of Cu. The distances that shorten by 0.4 Å or more, to under 3.6 Å, are 2 Cu–S from 4.20 to 2.25 Å and 1 Cu–S from 5.32 to 2.25 Å.", "It has a moment of 0.19 μB. This cell's electrons don't divide between the spins in whole numbers, as a lone defect's would, so its moment is unsure. The crystal's gap in r²SCAN is 1.56 eV, and the vacancy leaves 3.0 empty states about 0.3 eV above the valence band. Its filled levels lie up to about 0.2 eV above the valence band.", "A learned potential (PET-OMat) gave DFT its first guess, and found no other low minimum by pushing the atoms around this vacancy. Three further starting structures for DFT had a new bond between two of the vacancy's anions, or one anion moved into the empty site. Those gave no clearly lower form. The potential also relaxed nearby atoms of other elements into the empty site. Only its lowest result was a further starting structure for DFT, with one Cu moved in from 3.7 Å away. That led to the lowest form. No run began with a new bond between the anions around the site that the Cu left, which might lower the form with the moved Cu. A form with the site still empty could persist behind a barrier, which wasn't calculated. Such a search can miss a still lower form. Also relaxed: the same site from its first guess, 0.80 eV higher (its largest move is S's 0.17 Å); the same site from a starting structure with bonded anions, 1.46 eV higher (its largest move is S's 0.53 Å and its shortest new contact is S–S at 2.20 Å). Part of that comparison is only on the relaxation's coarser k-points."]}, "run_times": {"this_property": ["The learned potential PET-OMat, relaxations of a supercell with a vacancy (63 atoms, 1 defect position): 27 s on 16 vCPUs (AMD EPYC).", "r²SCAN relaxation in a fixed cell, 4 runs (63 atoms, 9 k-points): from 23 s (5 steps) to 83 s (15 steps) on 16 vCPUs (AMD EPYC), summing to 3.1 min.", "r²SCAN single point, 9 runs (63 atoms): from 20 s (16 k-points) to 62 s (9 k-points, spin-polarised) on 16 vCPUs (AMD EPYC), summing to 6.6 min.", "r²SCAN single point (63 atoms, 9 k-points): 42 s on 4 vCPUs (AMD EPYC).", "r²SCAN single point, 9 runs: from 5 s (8 atoms, 128 k-points) to 25 min (63 atoms, 16 k-points, spin-polarised) on 4 vCPUs, summing to 64 min.", "r²SCAN relaxation in a fixed cell, 2 runs (9 k-points, 5 steps): 2.1 min (64 atoms) and 2.5 min (63 atoms) on 4 vCPUs (Intel Xeon).", "r²SCAN relaxation in a fixed cell (63 atoms, 9 k-points, spin-polarised, 3 steps): 59 s on 16 vCPUs (Intel Xeon).", "Together these used 7.6 vCPU-hours.", "Its runs, timed or not, include those on the perfect crystal, but not any shared ones behind its element's energy.", "Besides those, the learned potential PET-OMat, relaxations with an atom of another element moved into the empty site: 7 min on 16 vCPUs (AMD EPYC), for 64 vacancies at once."]}}